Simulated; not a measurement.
{"formula": "BP", "crystal": "BP", "space_group": "F-43m", "property": "how much a point defect lowers the lattice thermal conductivity", "of": {"defect": "Ni between the atoms", "charge": 1, "unpaired_electrons": 1, "masses_amu": {"Ni": 58.7}, "1e20_per_cm3_as_percent_of_the_atoms": 0.12}, "series": ["Defects between the atoms in BP, at a charge of +1, as scatterers of heat", "Ni between the atoms in BP, at each charge, as a scatterer of heat", "Ni between the atoms in different crystals, at a charge of +1, as a scatterer of heat"], "method": {"programs": "VASP 6.6.1 for the forces, phono3py 4.13 for three-phonon scattering and the Boltzmann equation, FourPhonon 1.3 for four-phonon scattering, and our own scripts for the sum over the three lowest branches, isotope scattering (by Tamura's formula), relaxations, force constants and T-matrix", "steps": ["The defect's spin and starting structure were taken from a separate search of ours in VASP, among several structures.", "It was relaxed in r²SCAN in supercells of 64 and 216 sites, and from r²SCAN's structure in HSE06 and in PBEsol in 64, each at that method's own lattice constants, in a uniform background charge, with its spin held. Since one k-point can distort a defect in the small supercell, r²SCAN relaxed it there with 4 symmetric ones, and the force that one alone then leaves was taken out of the other two methods' relaxations. Its distances and stretching constants are given for the large supercell in r²SCAN, and for the small one in the other two.", "In each of those, force constants were calculated for the guest and its first neighbours, and for any far-moved or spin-bearing atoms and their neighbours, by moves of ±0.02 Å, with symmetry used for equivalent atoms. HSE06 and PBEsol take the change from the small supercell to the large one from r²SCAN. Further out, to about 9 Å, the change in the force constants comes from the defect's strain and the pure crystal's third-order constants.", "Each phonon's rate of scattering is the T-matrix's, which holds to all orders for one defect in an endless crystal (after Mingo and others, 2010). It's averaged over the defect's orientations, multiplied by the concentration, and added to the phonon's other rates. A rate that is given for a frequency is a weighted mean over the phonons within about 12% of it, each scaled to it as the fourth power (or within about 20% and as the square, for the pure crystal's). So near a sharp resonance it can be far from the rate at that very frequency. Mass and bonds interfere, so their separate parts don't add up to the whole. A resonance here is a frequency at which one scattering channel's phase shift rises through an odd multiple of π/2, where that channel scatters as strongly as it can. It may be sharp or very broad, and is counted only if the shift goes on by at least 0.1π before it falls back. The shifts are found with the crystal's spectrum smoothed over about 0.2% of its highest frequency, so a resonance that needs a sharper feature of that spectrum, such as a flat band's edge, isn't counted. In 200 tests on coarser grids of frequencies and wavevectors, 96% gave the same result within 3%. In the others the lowest resonance moved by up to 60%, or was found on only one grid.", "The pure crystal was relaxed in each method, at 0 K and with no thermal expansion. HSE06's was relaxed in r²SCAN with the hybrid's change in the forces and stress added, as found in a supercell of 64 atoms.", "Its harmonic force constants come from moving each atom by ±0.02 Å, in r²SCAN in a supercell of 216 atoms. HSE06's and PBEsol's are those, plus the method's own difference from r²SCAN in 64 atoms. Each supercell has one k-point, away from Γ, and a cutoff of 420 eV. The dipoles' long-range part has VASP's Born charges in PBEsol, and the electronic permittivity in r²SCAN from our DFT code.", "Its third- and fourth-order constants were fitted to the forces in small, randomly shaken supercells, in r²SCAN and in PBEsol. HSE06 has no fit of its own. It takes r²SCAN's, with the third order multiplied by 1.04, the ratio of the two methods' cubic forces in one shaken supercell.", "The conductivity is the lattice's alone, with three-phonon, four-phonon and natural isotope scattering, and is a mean over directions unless one is named. Relaxation times were summed over a mesh of 29,791 wavevectors, except in the three lowest branches, which our own script summed over 6,000 distinct ones that crowd towards Γ. There the three- and four-phonon rates are interpolated, with the three-phonon ones near Γ calculated on meshes two and four times as fine. For longer waves than were calculated, both are taken to fall as the square of the frequency. What the full solution of the Boltzmann equation adds to the relaxation times' result was taken from a mesh of 9,261 wavevectors, and the tunnelling between branches was added."], "known_error": "This method missed our pass mark against measurements at 300 K. For 11 impurities that give few free carriers, r²SCAN's added thermal resistivity is typically off by a factor of 1.6, either way, where the mark was 1.5. The worst three are off by 2.5 to 3, and the conductivity itself typically by 22%. Of 21 pairs of their samples that differ clearly, 15 are in the right order. A twelfth impurity gave no result. No interstitial is in that check. It's much worse for dopants that give free carriers. For five in Si, 3C-SiC and GaN, the measured added resistivity is typically four times r²SCAN's, and can be far more, probably because the carriers' own scattering is left out. So these values aren't those of a crystal with that many free carriers. The change in the force constants is cut off beyond the nearest atoms, in every method alike. Against r²SCAN's own forces for a frozen sound wave, on ten dopants, that put the bonds' part of the scattering off by about 10% in the middle of the acoustic band, and by a typical factor of 1.5 (2.7 at worst) at the lowest frequencies tested, either way. Against published calculations of 12 defects, r²SCAN's added resistivity is within 40% for nine. For three shallow dopants it's about two to four times smaller than theirs, which we haven't explained."}, "results": {"r²SCAN": {"mean_conductivity_at_300_K_without_free_carriers_W_per_m_K": {"pure": 452, "1e17 per cm³": 446, "1e18 per cm³": 416, "1e19 per cm³": 314, "1e20 per cm³": 157, "1e21 per cm³": 50.0}, "defects_per_cm3_that_lower_it_by": {"a tenth": 1.4e+18, "half": 3.7e+19}, "with_1e20_defects_per_cm3": {"fall_at_300_K_percent": 65, "added_thermal_resistivity_at_300_K_m_K_per_kW": 4.1, "conductivity_at_300_K_with_part_of_the_scattering_W_per_m_K": {"the change of the bonds alone, as if the guest had no mass": 181}, "other_conductivities_W_per_m_K": {"at 200 K": {"pure": 903, "with_defects": 234}, "at 400 K": {"pure": 297, "with_defects": 122}, "at 600 K": {"pure": 177, "with_defects": 87.1}, "with boundaries that limit free paths to 20 nm, at 300 K": {"pure": 34.1, "with_defects": 28.6}, "with boundaries that limit free paths to 100 nm, at 300 K": {"pure": 105, "with_defects": 65.7}, "with boundaries that limit free paths to 1000 nm, at 300 K": {"pure": 272, "with_defects": 106}}, "below_which_half_of_the_heat_is_carried_by_relaxation_times_at_300_K": {"frequency_THz": {"pure": 5.7}, "free_path_nm": {"pure": 540}}, "mean_scattering_rates_of_phonons_at_300_K_per_ns": {"1.5 THz": {"in_the_pure_crystal": 2.3}, "2 THz": {"in_the_pure_crystal": 4.8}, "3 THz": {"in_the_pure_crystal": 7.2}, "4 THz": {"in_the_pure_crystal": 6.8}, "6 THz": {"in_the_pure_crystal": 15}, "8 THz": {"in_the_pure_crystal": 36}}}, "lowest_resonance": {"frequency_THz": 3.2}, "the_guest's_neighbours": [{"to": "4 B", "distance_Å": 2.05, "stretching_constant_eV_per_Å2": 6.2}, {"to": "2 P", "distance_Å": 2.33, "stretching_constant_eV_per_Å2": 3.6}, {"to": "4 P", "distance_Å": 2.34, "stretching_constant_eV_per_Å2": 3.0}], "principal_stiffnesses_against_moving_that_atom_alone_eV_per_Å2": {"Ni": [7.0, 7.0, 8.3]}}, "HSE06": {"no_result": "The electrons didn't reach self-consistency in HSE06 by any of the solvers that were tried. "}, "PBEsol": {"no_result": "Relaxed in PBEsol, in the small supercell, its highest filled level reaches the lowest empty one of that spin. Its vibrations would then mix those levels, which force constants don't describe."}}, "structure": {"host": {"cell_in_Å": {"r²SCAN": {"a": 4.532}, "HSE06": {"a": 4.516}, "PBEsol": {"a": 4.521}}, "sites_in_r²SCAN": [["B", "4a", 0.0, 0.0, 0.0], ["P", "4c", 0.25, 0.25, 0.25]], "starting_structure": "a measured one from the Crystallography Open Database"}, "the_guest's_place_in_r²SCAN_as_fractions_of_the_cell": [0.25, 0.25, 0.75], "nearby_atoms_in_r²SCAN_in_Å_from_the_guest_with_x_along_a_and_y_in_the_plane_of_a_and_b": [["Ni", 0.0, 0.0, 0.0], ["B", -1.17, -1.19, 1.19], ["B", 1.17, 1.19, 1.19], ["B", -1.17, 1.19, -1.19], ["B", 1.17, -1.19, -1.19], ["P", -2.33, 0.0, 0.0], ["P", 2.33, 0.0, 0.0], ["P", 0.0, 0.0, 2.34], ["P", 0.0, 2.34, 0.0], ["P", 0.0, -2.34, 0.0], ["P", 0.0, 0.0, -2.34]]}, "notes": {"on all the methods": ["These values are for this defect alone, spread at random, with no clusters or precipitates. The higher concentrations may be far more than the crystal can dissolve.", "A charged defect comes with free carriers or with other defects that balance its charge, and their own scattering is left out, as is any heat that carriers conduct. For a shallow dopant, the free carriers can scatter more than the dopant does.", "Scattering by the defect's spin, or by its hopping between equivalent distortions, is left out.", "Spin–orbit coupling is left out.", "In r²SCAN, the added resistivity at 1e20 per cm³ changes by 0.34% without the finest mesh of wavevectors, by relaxation times.", "In the small supercell, one k-point leaves a force of up to 0.18 eV/Å in r²SCAN on the structure that was relaxed with several. So the defect feels its periodic images strongly there, and the other methods' differences from r²SCAN are less sure.", "The pure crystal's own force constants and scattering rates were calculated once beforehand, in 77 core-hours, which the runs below leave out.", "VASP prints its BRMIX warning once in a charged cell's first, rough run, since that starts from neutral atoms' density. That one is harmless."], "on r²SCAN": ["Its highest filled level lies only 0.11 eV below the lowest empty one of that spin. The force constants are sensitive to that gap, and phonons may also scatter by exciting the electrons, which is left out.", "Left free, it lost some of the symmetry of r²SCAN's structure in the small supercell, but gained only 2 meV by that. The single k-point lacks that symmetry too and is the likely cause, so it was relaxed again with the symmetry held, and that is the structure used."]}, "run_times": ["r²SCAN relaxation in VASP, 4 runs (65 to 217 atoms): 878 to 4,164 s each on 32 vCPUs (AMD EPYC, Intel Xeon).", "r²SCAN relaxation in VASP (65 atoms): 312 s on 16 vCPUs (AMD EPYC).", "r²SCAN force constants in VASP, 2 runs (65 atoms): 873 to 2,871 s each on 16 vCPUs (AMD EPYC).", "the change in the force constants, and the supercell's stability, 3 runs: 1 to 2 s each on 4 vCPUs (AMD EPYC, Intel Xeon).", "r²SCAN force constants in VASP, 4 runs (217 atoms): 1,649 to 2,840 s each on 32 vCPUs (AMD EPYC, Intel Xeon).", "the T-matrix, and the Boltzmann equation in phono3py: 446 s on 16 vCPUs (AMD EPYC).", "the scattering's phase shifts, for any resonances: 78 s on 16 vCPUs (AMD EPYC).", "HSE06 relaxation in VASP, 3 runs (65 atoms): 465 to 1,778 s each on 16 vCPUs (AMD EPYC, Intel Xeon).", "HSE06 single point, with the orbitals' phases, in VASP (65 atoms): 1,281 s on 16 vCPUs (AMD EPYC).", "HSE06 force constants in VASP, 2 runs (65 atoms): 7,467 to 13,895 s each on 16 vCPUs (AMD EPYC, Intel Xeon).", "a relaxation in VASP, with no result: 4,123 s on 16 vCPUs (AMD EPYC).", "PBEsol relaxation in VASP, 2 runs (65 atoms): 167 to 337 s each on 16 vCPUs (AMD EPYC, Intel Xeon)."]}